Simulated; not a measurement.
{"formula": "Sb2Se2S", "space_group": "R3m", "property": "spin–orbit splittings at the band edges", "method": {"name": "r²SCAN with spin–orbit coupling", "program": "dft", "known_error": "In our tests on 11 semiconductors with no atom heavier than tellurium, r²SCAN's split-off energies were typically 5% under the measured ones (in Carrier and Wei, arXiv:cond-mat/0403409), while its gaps are usually too narrow, and its spin splittings have had only one test against measurement (Sakano et al., arXiv:1205.3005)."}, "notes": ["The bands, and so the gap, were made self-consistent with spin–orbit coupling, with no atom moved.", "Coordinates of k are in the reciprocal axes of the conventional cell.", "The remaining notes are on the crystal's structure and ground state.", "Without spin–orbit coupling, a narrow gap in r²SCAN+rVV10 of a compound of Sb, Te, Hg or Tl can be too wide as well as too narrow.", "With spin–orbit coupling a gap in r²SCAN+rVV10 is usually too narrow, so it needn't be nearer the real one than the gap without."], "caution": "The crystal's structure or ground state is in some doubt; see the notes after the results.", "structure": {"cell": {"a": 3.983, "c": 28.615}, "sites": [["Sb", "3a", 0, 0, 0], ["Sb", "3a", 0, 0, 0.2004], ["Se", "3a", 0, 0, 0.388], ["Se", "3a", 0, 0, 0.5997], ["S", "3a", 0, 0, 0.8189]], "relaxed_in": "r²SCAN+rVV10", "starting_structure": "a calculated one from the Alexandria database"}, "values": {"r²SCAN_gap_without_the_coupling_eV": 0.53, "r²SCAN_gap_with_the_coupling_eV": 0.4, "valence_top_at": "near k = (0.01, 0.01, 0)", "conduction_bottom_at": "near k = (0.01, 0.01, 0)", "valence_spin_splitting_meV": 22, "valence_spin_splitting_coefficient_α_eV_Å": 0.39, "conduction_spin_splitting_meV": 49, "conduction_spin_splitting_coefficient_α_eV_Å": 1.1}, "measured": ["Measured on Sb2Se2S (alloy, Pnma): band gap 1.25 eV (nanostructure, optical absorption)."], "ground_state": {"method": "r²SCAN+rVV10", "program": "dft", "energy_above_hull_meV_per_atom": 47, "magnetic_order": "none"}, "notes_on_the_results": {"notes": ["Without the coupling, the conduction edge at Γ has three levels within 771 meV. With it, the second pair of levels there lies 759 meV higher than the first, and the third 1.10 eV higher. The closest fit to one threefold level has a split-off energy of 611 meV. That doesn't count as a value, since levels so far apart may be unrelated, and fit by chance.", "Without the coupling, the valence edge isn't a threefold level that lies clear of the other bands, so it gets no split-off energy.", "Spins at the valence edge: the band's two branches lie 22 meV apart. The edge lies 0.033 Å⁻¹ from Γ, where time reversal makes them meet, and 6.2 meV higher than the band there. Near Γ they part by 2αk, with a linear coefficient α of 0.39 eV Å across [0 0 1] and next to nothing along it. The spins circle round the point at right angles to k, in Rashba's pattern. Their component along any one axis makes up at most 50% of their squared length, with each direction of k weighted by its splitting squared. By the same measure, Rashba's pattern makes up 100%.", "Spins at the conduction edge: the band's two branches lie 49 meV apart. The edge lies 0.022 Å⁻¹ from Γ, where time reversal makes them meet, and 13 meV lower than the band there. Near Γ they part by 2αk, with a linear coefficient α of 1.13 eV Å across [0 0 1] and next to nothing along it. The spins circle round the point at right angles to k, in Rashba's pattern. Their component along any one axis makes up at most 50% of their squared length, with each direction of k weighted by its splitting squared. By the same measure, Rashba's pattern makes up 100%.", "The remaining notes are on the crystal's structure and ground state.", "Another structure of this formula, one from OQMD in space group R-3m, lies 23 meV per atom below the crystal."]}, "run_times": {"this_property": ["r²SCAN single point, 2 runs (5 atoms): 6 s (100 k-points) and 9 s (392 k-points) on 4 vCPUs (AMD EPYC).", "r²SCAN single point with band energies, 2 runs (5 atoms, 242 k-points): 9 s (bands at 14 k-points) and 16 s (bands at 104 k-points) on 4 vCPUs (AMD EPYC).", "r²SCAN+SOC single point with band energies (5 atoms, 121 k-points, with a search for the band edges over many further k-points): 13 s on 16 vCPUs (AMD EPYC).", "Together these used 6.1 vCPU-minutes."]}}